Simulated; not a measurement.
{"formula": "B4C", "space_group": "R-3m", "property": "an insulator's quasiparticle gap, as photoemission measures it", "method": {"name": "G₀W₀, starting from the crystal as relaxed in r²SCAN", "program": "dft", "settings": {"start": "PBE"}, "as_run": ["G₀W₀ from PBE, by the DFT code, on the structure that r²SCAN relaxed in the DFT code, with the screening's full dependence on frequency and without spin–orbit coupling or phonons."], "by_quantity": ["band gap, least direct gap: G₀W₀ from PBE"], "in_general": "One step of many-body perturbation theory corrects a starting functional's band edges for screened exchange and correlation. Excitons, phonons and spin–orbit coupling, which usually lower absorption edges, are left out. Started from r²SCAN it averaged 0.1 eV above 24 simple solids' measured gaps, and started from HSE06 0.3, scattering by 0.2. From r²SCAN, shallow filled d levels left gaps too narrow, by 1.4 eV in CuCl and 0.5 in ZnO, probably partly because our basis is incomplete. The DFT code calculates the quasiparticle levels. Our own scripts extrapolate them in plane waves and k-points, interpolate the corrections onto the crystal's denser bands, and for heavy atoms may estimate spin–orbit coupling from its effect in r²SCAN.", "caveats": ["One step of GW depends on its start. From PBE it usually leaves gaps too narrow, most with shallow filled d levels, or where it more than doubles PBE's gap.", "This is the ideal B₁₂(CCC) structure that was first published. Real boron carbide has mostly B₁₁C icosahedra and C–B–C chains, and a model of that is calculated apart."]}, "notes": ["G₀W₀ from PBE, by the DFT code, on the structure that r²SCAN relaxed in the DFT code, with the screening's full dependence on frequency and without spin–orbit coupling or phonons."], "caution": "Some of these results are doubtful; see the notes after them.", "structure": {"cell": {"a": 5.632, "c": 12.076}, "sites": [["B", "18h", 0.1079, 0.8921, 0.3861], ["B", "18h", 0.166, 0.834, 0.1404], ["C", "3a", 0, 0, 0], ["C", "6c", 0, 0, 0.1098]], "relaxed_in": "r²SCAN", "starting_structure": "a calculated one from the Materials Project"}, "values": {"band_gap_by_G₀W₀_from_PBE_in_eV": 2.54, "least_direct_gap_by_G₀W₀_from_PBE_in_eV": 2.57, "excess_of_the_least_direct_gap_over_the_band_gap_by_G₀W₀_from_PBE_in_eV": 0.03}, "notes_on_the_results": {"notes": ["Band gap by G₀W₀: 2.54 eV, indirect, from a point near k = (0.33, 0, 0.29) to a point near k = (0.54, 0, 0.17). At their nearest, the two edges' k-points lie 0.28 Å⁻¹ apart. The least direct gap is 2.57 eV, at the zone-boundary point k = (0.5, 0, 0.5). Other k-points, in another valley or along a flat band, lie so near an edge in energy that whether the gap is direct is too close to tell. Taken at face value, the valence band is 0.05 eV lower at a point near k = (0.12, 0, 0.12) than at a point near k = (0.33, 0, 0.29). Here k is in the reciprocal axes of the conventional cell.", "In PBE, G₀W₀'s two edge states lie 1.55 eV apart. With bare exact exchange in place of PBE's exchange and correlation they would lie 8.9 eV apart, so screening takes back 6.4 eV. The quasiparticles' weights Z are 0.78 at the top and 0.77 at the bottom.", "Convergence: 64 k-points, with the screening and the empty bands cut off at 100 eV, give an unconverged 2.59 eV. Extrapolating the mesh, from 27 and 64 points, changes that by −0.01 eV. Extrapolating the basis, by runs with harder PAW files and cutoffs of up to 400 eV on a coarser mesh, and by a remainder that is fitted to higher cutoffs in small cells, changes it by −0.04 eV. An edge lies between the mesh's points, where the correction is interpolated. The numerical error is about ±0.06 eV, mostly from the basis."], "on_the_method": {"caveats": ["An edge lies between the mesh's points, where the correction is interpolated. The numerical error is about ±0.06 eV, mostly from the basis."], "uncertainty_of_the_calculation": {"band gap": "0.06 eV"}}}, "run_times": {"this_calculation": ["G₀W₀@PBE quasiparticle energies with their ground state, 6 runs (15 atoms): from 3 s (4 k-points, 275 bands, 100 eV screening cutoff) to 2.6 min (4 k-points, 2,033 bands, 400 eV screening cutoff) on 4 vCPUs (AMD EPYC), summing to 4.5 min.", "r²SCAN single point with band energies (15 atoms, 80 k-points, bands at 5 k-points): 4 s on 4 vCPUs (Intel Xeon).", "Together these used 18 vCPU-minutes."]}}